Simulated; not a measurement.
{"formula": "Ba3LaIr2O9", "space_group": "C2/c", "property": "electric field gradients and quadrupole couplings", "method": {"name": "r²SCAN", "program": "dft", "known_error": "These runs use the DFT code's usual PAW data, as the ground state did."}, "notes": ["The gradients are for atoms at rest. Vzz is the tensor's principal value of largest size. A coupling is the size of eQVzz/h, for the isotope's tabulated quadrupole moment Q (Stone, IAEA, INDC(NDS)-0833, 2021). A site's number counts its element's sites in the structure's order.", "Spin–orbit coupling is left out, which can move the gradients at and beside Ir. In our tests it moved some heavy elements' by next to nothing, and Bi's in Bi₂Se₃ by over half.", "The gradients are those of the magnetic state, whose order, uneven filling of the orbitals or slight distortion can give a site a gradient or an asymmetry that the structure's symmetry forbids. Where it makes a site's atoms differ, the largest is given. An NQR line leaves out the hyperfine field of that order, which would split it.", "The remaining notes are on the crystal's structure and ground state.", "Without a U, r²SCAN can turn an insulating oxide or halide with moments into a metal.", "r²SCAN can give a metal moments that are too large, or that the real one lacks, and can choose the wrong order."], "caution": "The crystal's structure or ground state is in some doubt; see the notes after the results.", "values": {"sites": {"Ba1": {"Vzz_1e21_V_per_m2": 6.86, "asymmetry": 0.23, "isotope": "137Ba", "quadrupole_coupling_size_MHz": 39.2, "highest_NQR_line_MHz": 19.8}, "Ba2": {"Vzz_1e21_V_per_m2": 4.58, "asymmetry": 0.29, "isotope": "137Ba", "quadrupole_coupling_size_MHz": 26.1, "highest_NQR_line_MHz": 13.2}, "La": {"Vzz_1e21_V_per_m2": -4.69, "asymmetry": 0.19, "isotope": "139La", "quadrupole_coupling_size_MHz": 23.4, "highest_NQR_line_MHz": 4.99}, "Ir": {"Vzz_1e21_V_per_m2": 31.2, "asymmetry": 0.12, "Vzz_axis": "along c", "isotope": "191Ir", "quadrupole_coupling_size_MHz": 615, "highest_NQR_line_MHz": 308}, "O1": {"Vzz_1e21_V_per_m2": -7.92, "asymmetry": 0.01, "isotope": "17O", "quadrupole_coupling_size_MHz": 4.9, "highest_NQR_line_MHz": 1.47}, "O2": {"Vzz_1e21_V_per_m2": 7.78, "asymmetry": 0.12, "isotope": "17O", "quadrupole_coupling_size_MHz": 4.81, "highest_NQR_line_MHz": 1.44}, "O3": {"Vzz_1e21_V_per_m2": 7.68, "asymmetry": 0.2, "isotope": "17O", "quadrupole_coupling_size_MHz": 4.76, "highest_NQR_line_MHz": 1.42}, "O4": {"Vzz_1e21_V_per_m2": -8.63, "asymmetry": 0.04, "isotope": "17O", "quadrupole_coupling_size_MHz": 5.34, "highest_NQR_line_MHz": 1.6}, "O5": {"Vzz_1e21_V_per_m2": 7.82, "asymmetry": 0.13, "isotope": "17O", "quadrupole_coupling_size_MHz": 4.84, "highest_NQR_line_MHz": 1.45}}}, "structure": {"cell": {"a": 5.97, "b": 10.305, "c": 15.022, "beta": 91.07}, "sites": [["Ba", "4e", 0, 0.0017, 0.25], ["Ba", "8f", 0.0047, 0.3338, 0.6022], ["La", "4a", 0, 0, 0], ["Ir", "8f", 0.0103, 0.3336, 0.1678], ["O", "4e", 0, 0.4923, 0.25], ["O", "8f", 0.0207, 0.1779, 0.0951], ["O", "8f", 0.2083, 0.4082, 0.415], ["O", "8f", 0.2386, 0.2569, 0.2564], ["O", "8f", 0.252, 0.4093, 0.1]], "relaxed_in": "r²SCAN", "starting_structure": "a calculated one from the Materials Project"}, "ground_state": {"method": "r²SCAN", "program": "dft", "energy_above_hull_meV_per_atom": 0, "magnetic_order": "ferromagnetic", "kind_of_order_is_decided_in_this_method": false}, "notes_on_the_results": {"notes": ["Among the atoms of Ir, Vzz lies along 2 different directions.", "By Löwdin's projections in the DFT code, Ir's d orbitals hold 6.93 electrons, and dxy + dx²−y² − (dxz + dyz)/2 − dz² is +0.41, with z along the axis of Vzz. These counts move charge from anions to cations, so they compare only between sites with like neighbours, and to about 0.03 electron. A positive imbalance makes Vzz more positive, but uneven p orbitals, which aren't counted, often outweigh it.", "The gradient at Ir is less sure than the known error says.", "At Ba1, Ba2, La, O1, O2, O3, O4 and O5, a coarser mesh of k-points may change the gradient by up to a quarter, or by 0.04 × 10²¹ V/m² where it is small.", "The remaining notes are on the crystal's structure and ground state.", "The magnetic order is undecided, since the lowest states are too close to rank with confidence."]}, "run_times": {"this_property": ["r²SCAN single point with electric field gradients (30 atoms, 252 k-points, spin-polarised): 7.6 min on 16 vCPUs (Intel Xeon).", "r²SCAN single point with electric field gradients on a coarser k-mesh as a check (30 atoms, 120 k-points, spin-polarised): 47 s on 16 vCPUs (Intel Xeon).", "r²SCAN single point (30 atoms, 243 k-points, spin-polarised): 2.2 min on 16 vCPUs (AMD EPYC).", "Together these used 2.8 vCPU-hours."]}}